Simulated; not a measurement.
{"material": "amorphous SiO₂/largely crystalline HfO₂ with an oxide layer of 75% Ta and 25% Sr", "family": "dipole layers between amorphous silica and largely crystalline hafnia", "design": {"dopant": "Ta", "codopant": "Sr", "share": 25}, "added_cations_1e14_per_cm2": {"Sr": 1.81, "Ta": 5.44}, "method": "Learned potentials made this structure. NEP89 quenched the two films, and PET-MAD relaxed them, and then, with every mass set to 25 u, melted the middle of the stack at 5000 K, held it at 3200 K for 4.5 ps, cooled it to 1400 K in 9 ps and then to 100 K, and relaxed it. r²SCAN at 500 eV (PAW, Γ point, dipole correction) then relaxed it for up to 12 steps, towards 0.12 eV/Å. Atoms tagged 0 stayed where the potentials put them, and those tagged 2 moved as one body. The undoped stacks' and crystalline oxides' values were calculated beforehand in the DFT code, with the same PAW files. A threshold shift is the vacuum step of a blank, which is the same stack with a layer of HfO₂, less this stack's.", "check_against_measurements": "This method missed its check: for six elements, differences between mean shifts were 0.32 V off, where 0.25 was allowed and predicting no change gives 0.44. That supports a large change's direction, and not its size. The other quantities are unchecked. Measured with Sr alone, in other stacks: the most negative of five caps of unknown dose (Kirsch et al., Applied Physics Letters, 2008), whose shifts were 0.25 to 0.6 V in size (Sivasubramani et al., VLSI Symposium 2007).", "limits": "There is no silicon channel, gate metal or fixed charge, and the layer was put at the interface by hand. The potentials have no explicit long-range electrostatics. PET-MAD's energies favour large dipoles more than r²SCAN's do, so it probably exaggerates differences between layers. The slab's free faces can set its gap. The melt's height is fixed by an assumed volume for each oxide, which the added thickness mostly repeats.", "note": "This is one small glass. Its step scatters from glass to glass by 0.6 to 1.2 V, depending on the layer, so only the mean of many is a prediction. A state's shares are as the DFT code divides it among the atoms, and another division would give other shares.", "zero_of_the_shifts": "The blank only adds HfO₂ to HfO₂, which should shift nothing, yet its vacuum step lies 0.26 ± 0.05 V from that of the stack with no layer, for an unknown cause. So the zero of these shifts is unsure by about that much, and those from the blank were mostly more negative than the measured ones.", "threshold_shift_of_all_cells_V": {"mean": -0.465, "standard_error": 0.065, "cells": 127, "mean_from_the_stack_with_no_layer": -0.205}, "r2SCAN": {"vacuum_step_hafnia_less_silica_eV": -0.716, "slab_gap_eV": 4.357, "highest_filled_state_shares": {"O": 0.96, "Si": 0.0, "Hf": 0.04, "Ta": 0.0, "Sr": 0.0}, "lowest_empty_state_shares": {"O": 0.37, "Si": 0.0, "Hf": 0.22, "Ta": 0.4, "Sr": 0.01}, "threshold_shift_V": -0.777, "largest_force_left_eV_per_angstrom": 0.252, "dopants": {"Sr": {"effective_coordination_number": 5.02, "oxygen_bond_angstrom": 2.513, "share_of_its_oxygens_on_Si": 0.0, "share_of_its_oxygens_on_Hf": 0.73}, "Ta": {"effective_coordination_number": 4.57, "oxygen_bond_angstrom": 1.903, "share_of_its_oxygens_on_Si": 0.08, "share_of_its_oxygens_on_Hf": 0.69}}, "Si_O_Si_bridges": 47, "oxygens_on_one_Si": 2, "O_O_bonds": 0}, "HSE06_on_that_structure": {"vacuum_step_hafnia_less_silica_eV": -0.783, "slab_gap_eV": 5.522}, "structure_from_the_learned_potentials": {"cell_angstrom": [10.5, 10.5, 30.0], "elements": "O Si Si O O Si Si O O Si O O Si O O O O O Si O O O O O O O O O Si O O Si O O O Si Si O O O Si O O O Si O O Si O O Si Si Si O Si O O O O Si O O Si Si Si O Si Si O O O O Hf Hf O Hf Hf O O O Hf Hf O O O O O O O O O O Hf O O O Hf Hf Hf O O O O O O Hf O Hf O O O O O O O O O Hf Hf Hf O O O Hf O O O Hf O O Hf Hf Hf O O Hf O O Hf O O Hf O Hf O O O O Ta Ta O O Ta O O O O Ta Ta O Sr Ta O O O Sr O O O", "tags": "1000101111101001001100001010101011101111000010000101110001101010001001101211121122121222121222211212211122211212112222212111111212112122221111221111111111111111111111111", "positions_angstrom": [[10.199, 0.091, 10.086], [2.773, 7.508, 6.245], [5.548, 6.995, 7.049], [3.584, 1.217, 7.99], [2.645, 1.616, 10.424], [3.217, 6.475, 8.756], [10.477, 5.048, 10.756], [2.499, 2.663, 12.931], [4.403, 10.196, 10.072], [4.618, 9.867, 11.663], [8.309, 2.525, 9.347], [2.497, 7.604, 7.845], [2.387, 1.334, 12.001], [8.548, 8.969, 6.087], [0.393, 4.509, 6.824], [10.245, 8.959, 12.245], [6.854, 7.806, 7.561], [10.115, 5.268, 9.187], [3.952, 1.168, 9.547], [4.507, 8.284, 11.931], [9.142, 8.653, 8.658], [6.147, 5.694, 6.288], [2.276, 0.732, 5.858], [8.913, 0.657, 7.625], [1.496, 4.51, 11.07], [10.33, 0.14, 5.48], [0.846, 0.874, 12.279], [8.212, 4.478, 7.531], [10.135, 10.47, 11.707], [4.796, 1.503, 5.708], [9.32, 4.033, 11.299], [2.027, 4.667, 6.778], [2.881, 6.592, 10.307], [8.709, 0.376, 12.31], [5.178, 2.164, 9.935], [0.05, 9.358, 9.078], [5.404, 3.76, 9.733], [3.447, 0.186, 12.451], [6.054, 10.424, 12.178], [1.987, 7.863, 12.536], [6.69, 4.342, 6.988], [7.545, 0.778, 5.364], [4.416, 7.71, 6.093], [2.776, 3.269, 6.368], [7.315, 0.692, 11.554], [5.593, 3.934, 8.131], [2.401, 5.958, 5.81], [9.656, 5.201, 7.64], [9.346, 6.672, 7.029], [7.283, 2.303, 11.752], [8.824, 0.057, 6.092], [2.965, 5.213, 11.196], [0.7, 7.852, 11.571], [0.92, 8.358, 10.026], [1.202, 10.078, 6.185], [2.55, 5.073, 8.266], [4.798, 6.534, 8.41], [10.402, 6.452, 11.544], [4.117, 4.371, 10.466], [6.364, 1.635, 6.121], [6.757, 4.371, 10.4], [6.475, 1.238, 7.703], [7.974, 3.341, 10.721], [3.366, 1.736, 6.475], [7.773, 1.135, 8.687], [0.888, 9.844, 7.776], [3.502, 7.42, 12.889], [8.456, 7.984, 7.353], [6.737, 3.186, 5.876], [3.496, 5.792, 12.62], [7.4, 0.233, 9.98], [1.851, 8.677, 5.592], [4.482, 3.312, 20.524], [4.593, 2.073, 24.21], [8.282, 1.563, 19.171], [8.146, 3.026, 20.569], [1.176, 8.096, 20.537], [2.842, 0.925, 24.634], [1.16, 9.554, 19.148], [9.857, 4.447, 20.977], [2.84, 9.991, 23.107], [6.345, 9.989, 23.105], [9.85, 7.11, 20.693], [4.592, 3.326, 22.628], [8.511, 6.238, 14.716], [6.345, 8.616, 24.575], [9.843, 8.616, 24.586], [8.103, 8.578, 22.624], [0.712, 7.112, 18.575], [2.84, 6.178, 24.635], [6.463, 9.712, 20.979], [4.593, 0.602, 22.819], [9.84, 4.736, 23.111], [8.092, 5.854, 22.815], [6.343, 0.924, 24.633], [2.857, 9.749, 21.012], [8.071, 8.258, 20.428], [4.592, 7.324, 24.207], [1.197, 8.6, 17.264], [1.084, 8.578, 22.624], [8.095, 3.328, 22.626], [0.306, 8.803, 15.464], [6.14, 7.206, 20.284], [4.625, 4.64, 19.066], [1.091, 0.605, 22.818], [2.839, 4.737, 23.113], [4.591, 5.851, 22.82], [2.813, 0.439, 19.224], [6.405, 4.475, 20.966], [6.344, 3.366, 24.581], [2.909, 1.97, 20.645], [8.094, 0.605, 22.815], [9.765, 9.671, 20.955], [8.143, 4.304, 19.044], [1.091, 3.327, 22.631], [2.838, 8.617, 24.575], [6.342, 6.176, 24.634], [8.094, 2.072, 24.209], [6.342, 4.738, 23.11], [6.468, 5.506, 19.133], [4.593, 8.576, 22.624], [8.052, 9.56, 18.89], [2.977, 7.291, 20.211], [6.509, 0.448, 19.166], [5.047, 2.781, 15.352], [1.08, 1.616, 19.092], [0.922, 4.238, 19.05], [8.094, 7.324, 24.206], [2.451, 3.309, 15.962], [9.838, 3.364, 24.585], [9.913, 0.454, 19.405], [3.778, 1.376, 16.189], [1.089, 7.325, 24.208], [6.111, 1.999, 20.394], [9.839, 6.172, 24.636], [9.842, 9.986, 23.109], [9.842, 0.921, 24.636], [1.09, 5.852, 22.82], [4.558, 8.462, 20.551], [2.698, 4.367, 21.043], [9.855, 5.34, 17.027], [9.825, 5.637, 19.174], [2.842, 3.367, 24.586], [1.091, 2.071, 24.213], [8.092, 3.345, 15.419], [3.749, 1.834, 18.12], [6.351, 4.856, 17.124], [2.209, 0.933, 15.044], [9.887, 10.469, 15.52], [6.5, 3.156, 16.397], [8.122, 6.843, 18.798], [0.382, 4.309, 14.357], [4.13, 8.574, 16.112], [5.463, 7.753, 17.004], [3.985, 7.76, 14.385], [10.205, 10.488, 17.347], [4.697, 9.902, 19.112], [9.355, 4.802, 15.344], [1.464, 2.641, 14.566], [9.994, 1.987, 20.897], [2.68, 5.167, 17.67], [1.152, 3.081, 20.513], [8.184, 9.993, 15.397], [10.264, 1.723, 14.857], [2.644, 7.392, 16.67], [7.801, 7.812, 16.451], [4.86, 10.261, 15.677], [2.821, 9.883, 17.193], [6.375, 1.65, 17.459]]}, "structure_after_r2SCAN": {"cell_angstrom": [10.5, 10.5, 30.0], "elements": "O Si Si O O Si Si O O Si O O Si O O O O O Si O O O O O O O O O Si O O Si O O O Si Si O O O Si O O O Si O O Si O O Si Si Si O Si O O O O Si O O Si Si Si O Si Si O O O O Hf Hf O Hf Hf O O O Hf Hf O O O O O O O O O O Hf O O O Hf Hf Hf O O O O O O Hf O Hf O O O O O O O O O Hf Hf Hf O O O Hf O O O Hf O O Hf Hf Hf O O Hf O O Hf O O Hf O Hf O O O O Ta Ta O O Ta O O O O Ta Ta O Sr Ta O O O Sr O O O", "tags": "1000101111101001001100001010101011101111000010000101110001101010001001101211121122121222121222211212211122211212112222212111111212112122221111221111111111111111111111111", "positions_angstrom": [[10.187, 0.075, 10.102], [2.773, 7.508, 6.245], [5.548, 6.995, 7.049], [3.584, 1.217, 7.99], [2.651, 1.616, 10.467], [3.217, 6.475, 8.756], [10.458, 5.029, 10.756], [2.445, 2.456, 13.132], [4.358, 10.144, 10.05], [4.567, 9.793, 11.645], [8.3, 2.52, 9.349], [2.497, 7.604, 7.845], [2.364, 1.28, 12.034], [8.548, 8.969, 6.087], [0.393, 4.509, 6.824], [10.26, 8.944, 12.291], [6.854, 7.806, 7.561], [10.115, 5.268, 9.187], [3.933, 1.141, 9.558], [4.504, 8.218, 11.987], [9.142, 8.653, 8.658], [6.147, 5.694, 6.288], [2.276, 0.732, 5.858], [8.913, 0.657, 7.625], [1.472, 4.48, 11.06], [10.33, 0.14, 5.48], [0.778, 0.887, 12.288], [8.212, 4.478, 7.531], [10.089, 10.443, 11.721], [4.796, 1.503, 5.708], [9.299, 4.02, 11.292], [2.027, 4.667, 6.778], [2.872, 6.567, 10.304], [8.636, 0.268, 12.299], [5.178, 2.125, 9.93], [0.05, 9.358, 9.078], [5.389, 3.724, 9.726], [3.351, 0.049, 12.404], [5.982, 10.415, 12.143], [1.975, 7.797, 12.526], [6.69, 4.342, 6.988], [7.545, 0.778, 5.364], [4.416, 7.71, 6.093], [2.776, 3.269, 6.368], [7.267, 0.656, 11.538], [5.593, 3.934, 8.131], [2.401, 5.958, 5.81], [9.656, 5.201, 7.64], [9.346, 6.672, 7.029], [7.296, 2.265, 11.758], [8.824, 0.057, 6.092], [2.945, 5.17, 11.167], [0.688, 7.828, 11.576], [0.907, 8.356, 10.038], [1.202, 10.078, 6.185], [2.55, 5.073, 8.266], [4.798, 6.534, 8.41], [10.374, 6.44, 11.532], [4.083, 4.324, 10.424], [6.364, 1.635, 6.121], [6.729, 4.335, 10.415], [6.475, 1.238, 7.703], [7.957, 3.322, 10.729], [3.366, 1.736, 6.475], [7.773, 1.135, 8.687], [0.888, 9.844, 7.776], [3.474, 7.325, 12.895], [8.456, 7.984, 7.353], [6.737, 3.186, 5.876], [3.489, 5.711, 12.591], [7.382, 0.218, 9.961], [1.851, 8.677, 5.592], [4.105, 2.246, 20.338], [4.251, 1.026, 24.118], [7.933, 0.559, 19.116], [7.782, 2.021, 20.489], [0.814, 7.121, 20.435], [2.5, -0.123, 24.543], [0.83, 8.643, 19.109], [9.53, 3.424, 20.884], [2.498, 8.943, 23.015], [6.003, 8.942, 23.014], [9.554, 6.097, 20.59], [4.251, 2.279, 22.537], [8.176, 5.415, 14.604], [6.003, 7.569, 24.484], [9.501, 7.568, 24.495], [7.762, 7.531, 22.532], [0.319, 6.248, 18.365], [2.498, 5.13, 24.544], [6.099, 8.71, 20.857], [4.251, -0.446, 22.728], [9.498, 3.688, 23.02], [7.75, 4.807, 22.724], [6.002, -0.123, 24.542], [2.526, 8.714, 20.939], [7.729, 7.299, 20.334], [4.25, 6.276, 24.115], [0.906, 7.827, 17.184], [0.742, 7.53, 22.532], [7.753, 2.281, 22.535], [0.116, 8.02, 15.345], [5.783, 6.213, 20.23], [4.326, 3.696, 18.978], [0.75, -0.442, 22.726], [2.497, 3.69, 23.022], [4.249, 4.804, 22.729], [2.464, -0.481, 19.302], [6.068, 3.43, 20.875], [6.002, 2.318, 24.49], [2.468, 0.95, 20.758], [7.753, -0.443, 22.723], [9.426, 8.65, 20.851], [7.827, 3.322, 18.974], [0.749, 2.279, 22.539], [2.496, 7.57, 24.483], [6.0, 5.129, 24.542], [7.753, 1.024, 24.117], [6.0, 3.69, 23.019], [6.154, 4.532, 19.11], [4.252, 7.529, 22.532], [7.697, 8.599, 18.788], [2.618, 6.315, 20.014], [6.145, -0.486, 19.034], [4.59, 2.119, 15.479], [0.756, 0.704, 18.999], [0.601, 3.35, 18.968], [7.752, 6.276, 24.115], [1.998, 2.557, 16.196], [9.496, 2.316, 24.493], [9.583, -0.499, 19.338], [3.375, 0.75, 16.404], [0.747, 6.277, 24.116], [5.784, 0.96, 20.361], [9.497, 5.125, 24.544], [9.501, 8.938, 23.017], [9.5, -0.127, 24.544], [0.748, 4.805, 22.728], [4.222, 7.468, 20.45], [2.373, 3.376, 20.913], [9.381, 4.415, 16.935], [9.481, 4.66, 19.06], [2.5, 2.319, 24.494], [0.75, 1.023, 24.121], [7.669, 2.503, 15.206], [3.571, 1.057, 18.462], [6.103, 4.129, 17.058], [2.1, 0.32, 14.917], [9.639, 9.658, 15.408], [6.171, 2.42, 16.345], [7.782, 5.892, 18.772], [0.058, 3.574, 14.289], [3.963, 8.046, 16.27], [5.343, 7.132, 16.964], [3.846, 7.549, 14.436], [9.881, 9.583, 17.258], [4.309, 8.901, 18.979], [8.96, 3.941, 15.212], [1.222, 1.996, 14.624], [9.654, 0.972, 20.818], [2.378, 4.559, 17.84], [0.783, 2.142, 20.43], [7.95, 9.152, 15.258], [10.059, 0.963, 14.902], [2.522, 6.786, 16.761], [7.636, 6.937, 16.446], [4.657, 9.775, 16.003], [2.411, 9.326, 17.178], [6.113, 0.992, 17.497]]}, "run_times": ["melt and quench of 2 cells with the learned potential PET-MAD, 64 runs (169 atoms): 2,132 to 3,980 s each on 4 vCPUs (AMD EPYC, Intel Xeon).", "r²SCAN relaxation, 128 runs (169 atoms): 130 to 752 s each on 16 vCPUs (AMD EPYC, Intel Xeon).", "HSE06 single point, 4 runs (169 atoms): 419 to 652 s each on 16 vCPUs (AMD EPYC)."]}